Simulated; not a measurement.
{"material": "amorphous Ge₃₁S₄₀Te₂₉", "family": "infrared chalcogenide glasses", "design": {"base": "Te", "second": "S", "second_percent": 40, "third": "Ge", "third_percent": 31, "fourth": null, "fourth_percent": 0}, "nominal_atomic_percent": {"Ge": 31.0, "S": 40.0, "Te": 29.0}, "method": "One cell of this glass, which learned potentials quenched from the melt and DFT then relaxed. One cell's values scatter about the glass's. The melts were cooled under a load, which was chosen to bring six trial glasses near their measured densities. So fast a quench leaves more disorder than a real glass has, and the composition may really crystallise or unmix. VASP then calculated the cells in r²SCAN+rVV10 at one k-point, without spin. A cell counts as relaxed if no force is over 0.15 eV/Å. A learned potential proposes how the ions follow a strain or a field, and directions in which it slides are pinned. That can leave one cell's modulus a fifth too high. The moduli are Voigt's averages, an upper bound. Neighbours are counted within 0.4 Å of the sum of their covalent radii but not across four-membered rings, and their means are over the atoms. The mean bond length averages each kind of bond's median. The formation energy is from the elements' crystals and molecules, whose runs had their own cutoff and k-meshes, with no correction. The electrons' responses are plain r²SCAN's. The spectrum is of independent electrons on a finer mesh, with the empty bands raised by HSE06's shift. Tauc's line is fitted where α is 100,000 to 400,000 per cm. The index is at 1550 nm, from that spectrum alone. The index leaves out the defects' absorption, below the Tauc gap or under 0.25 eV in r²SCAN. A nearly gapless cell's index can be a fifth from the others'.", "check_against_measurements": {"summary": "Against measurements on chalcogenide films and glasses, this method's mean error, and its root-mean-square error in a change, were: density 3% low and 4% (32 cases, and 1 with no value); Young's modulus 14% low and 20% (32 cases); index 7% high and 11% (18 cases); dielectric constant κ 4% high and 24% (8 cases, and 2 with no value); Tauc gap 22% low and 29% (27 cases). Over amorphous materials of all sorts, they were 1% high and 2% for 50 bond lengths, and 1% high and 13% for 53 coordination numbers. Between like materials the Tauc gap did no better than predicting no change. There were too few cases to judge dielectric constant κ. No formation energy or thermal conductivity was compared.", "properties": {"density": {"bar": "met", "least_change_taken_as_resolved": "10%"}, "Young's modulus": {"bar": "missed, with an error in a change of 20%, against a bar of 13% and 44% for predicting no change", "least_change_taken_as_resolved": "22%"}, "refractive index": {"bar": "missed, with an error in a change of 11%, against a bar of 3.5% and 22% for predicting no change", "least_change_taken_as_resolved": "13%"}, "mean bond length": {"bar": "missed, with an error in a change of 2.7% among films, against a bar of 2% and 22% for predicting no change", "least_change_taken_as_resolved": "4%"}, "mean coordination number": {"bar": "missed, with an error in a change of 13% (15% among films), against a bar of 10% and 69% for predicting no change", "least_change_taken_as_resolved": "17%"}}, "failed": {"Tauc gap, between like materials": "an error in a change of 29%, against a bar of 9% and 24% for predicting no change"}}, "atoms_in_the_cell": {"Ge": 31, "S": 40, "Te": 29}, "density_g_per_cm3": 3.974, "youngs_modulus_gpa": 17.103, "mean_coordination": 2.64, "mean_bond_length_angstrom": 2.409, "formation_energy_ev_per_atom": -0.132, "static_dielectric_constant": 12.142, "refractive_index": 2.809, "tauc_gap_ev": 0.973, "bulk_modulus_gpa": 12.956, "shear_modulus_gpa": 6.681, "electronic_dielectric_constant": 7.49, "hse06_gap_between_levels_at_gamma_ev": 1.47, "failures": [], "structure_from_the_learned_potential": {"cubic_cell_side_angstrom": 14.358, "positions_angstrom": {"Ge": [[5.883, 13.165, 11.323], [10.252, 1.811, 1.45], [5.488, 9.906, 9.225], [12.661, 9.17, 9.221], [8.211, 3.388, 4.647], [9.637, 9.883, 7.51], [14.237, 6.857, 8.465], [1.019, 14.008, 6.347], [6.703, 6.891, 8.744], [8.735, 13.659, 13.67], [0.983, 13.234, 2.907], [5.914, 5.878, 2.854], [12.707, 8.035, 1.855], [8.352, 4.01, 8.002], [10.098, 5.568, 1.512], [1.379, 5.056, 2.461], [3.832, 4.623, 11.746], [13.677, 2.487, 1.389], [1.417, 9.703, 2.626], [3.279, 7.476, 4.518], [4.239, 14.25, 6.467], [7.967, 3.405, 12.901], [7.415, 8.048, 0.682], [1.11, 4.0, 9.504], [13.431, 11.519, 4.98], [6.931, 1.638, 5.85], [4.847, 6.58, 13.672], [9.932, 9.859, 2.438], [5.331, 9.411, 6.792], [6.901, 12.502, 6.173], [10.318, 12.619, 4.777]], "S": [[5.772, 13.192, 7.923], [2.459, 0.064, 7.958], [4.946, 7.799, 9.786], [8.898, 11.623, 3.219], [0.494, 8.188, 1.242], [6.309, 4.698, 8.57], [12.03, 10.161, 1.73], [5.9, 5.367, 12.095], [8.834, 5.024, 6.051], [3.297, 8.503, 6.502], [9.995, 3.428, 14.279], [5.653, 8.623, 13.766], [6.932, 7.853, 6.716], [0.43, 9.042, 8.432], [4.915, 2.143, 6.543], [8.704, 0.24, 1.35], [13.946, 12.422, 6.968], [8.264, 6.147, 0.041], [8.777, 9.745, 0.479], [4.439, 5.532, 1.234], [11.355, 10.872, 8.768], [4.712, 5.726, 4.697], [7.392, 4.195, 2.732], [0.629, 9.938, 4.688], [7.016, 14.12, 4.606], [11.461, 10.599, 5.21], [1.293, 6.496, 4.359], [3.537, 8.972, 2.865], [2.795, 6.314, 12.811], [14.222, 1.492, 5.792], [11.712, 6.832, 0.317], [12.03, 7.275, 8.148], [5.829, 10.842, 5.137], [2.349, 13.287, 4.661], [1.663, 11.628, 1.486], [6.731, 7.957, 2.838], [12.223, 0.847, 0.947], [3.376, 4.354, 9.63], [9.024, 12.19, 6.844], [13.181, 13.084, 3.401]], "Te": [[5.039, 1.161, 10.463], [13.174, 2.062, 12.034], [1.652, 1.12, 1.595], [2.743, 2.745, 3.511], [12.202, 1.188, 7.135], [12.804, 9.01, 11.87], [12.363, 7.32, 4.35], [8.016, 10.139, 9.925], [14.22, 5.824, 10.878], [8.507, 1.461, 7.894], [9.081, 1.075, 11.798], [12.142, 3.839, 8.038], [0.97, 4.948, 7.046], [10.54, 11.779, 13.172], [9.696, 7.619, 3.838], [0.838, 10.278, 12.081], [0.138, 12.94, 12.693], [13.296, 4.162, 3.251], [0.056, 3.902, 13.684], [0.832, 1.502, 10.261], [6.084, 2.251, 0.161], [12.136, 13.04, 11.345], [3.928, 2.108, 12.846], [8.245, 13.135, 10.194], [4.003, 11.456, 10.638], [10.048, 4.44, 9.914], [6.35, 12.587, 13.768], [8.9, 7.268, 10.073], [10.405, 2.185, 4.007]]}}, "structure_relaxed_by_dft": {"cubic_cell_side_angstrom": 14.459, "positions_angstrom": {"Ge": [[5.45, 13.184, 11.489], [10.115, 1.764, 1.148], [5.565, 9.887, 9.295], [12.753, 9.335, 9.231], [8.23, 3.391, 4.594], [9.693, 10.114, 7.611], [14.444, 7.06, 8.549], [1.05, 14.147, 6.428], [6.909, 6.924, 8.857], [8.738, 13.345, 13.575], [1.039, 13.319, 3.011], [5.954, 5.921, 2.904], [12.824, 8.229, 1.896], [8.672, 4.075, 8.006], [10.208, 5.733, 1.555], [1.33, 5.082, 2.501], [3.956, 4.685, 11.96], [13.62, 2.47, 1.471], [1.484, 9.808, 2.726], [3.311, 7.514, 4.556], [4.258, 0.067, 6.482], [7.767, 2.867, 12.688], [7.489, 8.156, 0.745], [1.318, 4.177, 9.616], [13.579, 11.596, 5.1], [7.076, 1.635, 5.922], [4.911, 6.643, 13.874], [9.996, 10.026, 2.531], [5.484, 9.403, 6.845], [6.986, 12.513, 6.159], [10.498, 12.78, 4.926]], "S": [[5.547, 12.848, 7.812], [2.494, 0.162, 8.034], [5.12, 7.766, 9.906], [9.058, 11.846, 3.348], [0.507, 8.402, 1.272], [6.663, 4.699, 8.798], [12.066, 10.333, 1.775], [6.042, 5.339, 12.427], [8.933, 5.029, 5.977], [3.406, 8.576, 6.539], [9.731, 3.282, 14.029], [5.709, 8.695, 13.936], [7.085, 7.817, 6.803], [0.472, 9.265, 8.542], [5.242, 2.12, 7.037], [8.646, 0.073, 1.064], [14.069, 12.557, 7.067], [8.392, 6.306, 0.065], [8.694, 10.001, 0.649], [4.432, 5.592, 1.321], [11.454, 11.07, 8.855], [4.77, 5.781, 4.768], [7.447, 4.274, 2.699], [0.644, 9.969, 4.784], [6.995, 14.211, 4.661], [11.582, 10.692, 5.303], [1.303, 6.56, 4.387], [3.592, 9.02, 2.913], [2.899, 6.434, 12.896], [14.435, 1.51, 5.703], [11.816, 7.018, 0.367], [12.221, 7.413, 8.16], [6.239, 10.683, 5.13], [2.358, 13.29, 4.77], [1.879, 11.741, 1.637], [6.802, 7.996, 2.901], [12.184, 0.839, 0.884], [3.6, 4.325, 9.828], [9.087, 12.442, 6.979], [13.34, 13.11, 3.46]], "Te": [[4.798, 1.178, 10.852], [13.052, 2.493, 11.932], [1.569, 1.082, 1.631], [2.779, 2.752, 3.427], [12.201, 1.365, 6.728], [12.836, 8.947, 11.85], [12.492, 7.446, 4.36], [8.102, 10.337, 10.035], [0.044, 6.012, 10.956], [8.982, 1.511, 7.694], [9.041, 0.581, 11.637], [12.404, 3.958, 7.812], [1.253, 5.219, 7.185], [10.532, 11.517, 12.968], [9.796, 7.647, 3.773], [0.72, 10.365, 12.161], [14.281, 12.6, 13.518], [13.306, 4.199, 3.337], [14.17, 4.017, 13.907], [0.699, 1.733, 10.367], [6.118, 1.784, 0.121], [12.286, 13.265, 11.785], [3.723, 2.292, 13.228], [7.327, 13.679, 9.73], [3.802, 11.363, 10.533], [10.521, 4.306, 9.8], [6.368, 12.229, 13.682], [9.001, 7.639, 10.225], [10.318, 2.09, 3.734]]}}, "run_times": ["melt and quench on a learned NEP in LAMMPS, and an anneal on PET-MAD-S 1.6, 6 runs (100 atoms): 1,117 to 1,717 s each on 4 vCPUs (AMD EPYC).", "r²SCAN+rVV10 relaxation in VASP, 6 runs (100 atoms): 668 to 3,524 s each on 16 vCPUs (AMD EPYC, Intel Xeon).", "r²SCAN response to a field in VASP, 4 runs (100 atoms): 1,478 to 2,640 s each on 16 vCPUs (AMD EPYC, Intel Xeon).", "r²SCAN+rVV10 force constants in VASP, 4 runs (100 atoms): 666 to 853 s each on 16 vCPUs (AMD EPYC, Intel Xeon).", "r²SCAN+rVV10 elastic constants in VASP, 6 runs (100 atoms): 1,147 to 1,597 s each on 16 vCPUs (AMD EPYC, Intel Xeon).", "HSE06 levels in VASP, 4 runs (100 atoms): 209 to 399 s each on 16 vCPUs (AMD EPYC).", "r²SCAN optical spectrum in VASP, 4 runs (100 atoms): 519 to 644 s each on 16 vCPUs (AMD EPYC, Intel Xeon)."]}